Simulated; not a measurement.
{"property": "charge levels of a point defect", "host": "cubic BN", "formula": "BN", "space_group": "F-43m", "defect": "an interstitial H", "symbol": "H_i", "method": "The defects' values and the gaps are calculated by DFT, and not measured. The main ones are the hybrid HSE06's, with PBE0's and r²SCAN's beside them where those were obtained. The program is the DFT code, a plane-wave PAW code, at 420 eV, with one mean-value k-point in each supercell. In every functional the cell is held at r²SCAN's lattice, and the host's sites and the distances between them are r²SCAN's. At each charge r²SCAN relaxed many starts in the small cell (sites, bonds made or broken, spins and random moves), and the best of those in the main cell. HSE06 then relaxed the best few at the charges that might be stable, with further starts where a carrier might settle on one atom. PBE0, whose gap is wider, relaxed HSE06's lowest states again. Charged cells have Kumagai and Oba's correction (Phys. Rev. B 89, 195205), by our own code, with the static permittivity. Band edges are the perfect crystal's in the same functional, a hybrid's from a coarse mesh plus r²SCAN's change to a fine one, and they aren't shifted to the measured gap. As a check of the size, r²SCAN's lowest structures were relaxed again in the large cell. There is no spin–orbit coupling, dispersion term or vibrational energy. Each run's spin is collinear and fixed. Open shells with no net spin were tried only on dangling bonds in a covalent crystal, or where some moments had turned over by themselves. Holes on separate anions were mostly tried only with parallel spins, so their net spin is undecided.", "known_error": "Against 60 measured levels of pairs, most of them in Si and none a deep one in an oxide, this method's HSE06 missed by 0.09 eV on average and by at most 0.42, so close levels or spins may be in the wrong order, and 14 of the 60 came out metastable or at or beyond a band's edge. Against 18 measured binding energies HSE06 missed by 0.21 eV on average and by at most 0.74, nearly always binding too strongly. Other functionals' values weren't checked against measurements. Levels in wide-gap oxides and nitrides are probably less sure, since they move with the share of exact exchange. The large cell moved about 95% of r²SCAN's levels and bindings by 0.09 eV or less, though it tends to move a layered host's further. Searching 61 defects again, with three times the random moves, found a lower state in HSE06 for 5 of them, by 0.2 to 0.5 eV, and at 7 of 183 stable charges.", "definitions": "Each charge has the lowest sites, shape and spin that were found for it, so a level may join states on unlike sites. Levels are thermodynamic. Stable charges, structures and unlabelled values are HSE06's. A level at or just beyond an edge is of a localised state, and may lie inside the real gap, above all where HSE06's is too narrow. Another functional's values are for the same charges, from its own valence band, and may lie outside its own gap. They're left out where no such state was obtained in it, or its lowest isn't counted. A state isn't counted if a carrier has over 30% of its weight spread on the far half of the atoms, so shallow, hydrogen-like levels are missing, and such a donor or acceptor shows as charged across the gap. Nor is one in which the host breaks down at an extreme charge, by joining its anions with more holes than the parts bring or by further atoms leaving their sites, though most that have a milder charge's shape do count, as do most pairs with v_O at +2. Such states weren't searched in full. A state's energy is its cell's less the perfect cell's, with its electrons exchanged at the valence band's top and no reservoir for its atoms. Its nearest atoms are in Å from its middle. An atom's moment is the spin in its share of the cell, which can be a neighbour's dangling bond's. A small v is a vacancy.", "notes_with_values_in_HSE06_unless_they_name_another_method": [], "band_gap_eV": {"HSE06": 5.79, "PBE0": 6.56, "r2SCAN": 5.0}, "stable_charges_in_HSE06": [1, 0, -1], "charge_transition_levels": [{"transition": "(+1/0)", "above_valence_band_eV": {"HSE06": 3.92, "PBE0": 4.31, "r2SCAN": 3.25, "r2SCAN_in_the_large_cell": 3.24}, "below_conduction_band_in_HSE06_eV": 1.87}, {"transition": "(0/-1)", "above_valence_band_eV": {"HSE06": 3.96, "PBE0": 4.35, "r2SCAN": 3.43, "r2SCAN_in_the_large_cell": 3.45}, "below_conduction_band_in_HSE06_eV": 1.83}], "states": [{"method": "HSE06", "charge": 1, "stable_for_fermi_levels_eV": [0.0, 3.92], "net_spin_μB": 0, "structure": "One H lies between the sites, with 1 N at 1.00 Å. Of the host's other atoms, these have drawn apart: N–B from 1.56 to 2.21 Å.", "energy_eV": {"HSE06": -14.575}, "of_which_Kumagai_Oba_correction_eV": 0.274, "nearest_atoms": ["H 0.00 0.00 0.00", "N -0.16 0.69 -0.70", "B 1.18 -0.55 0.54", "N 0.03 -1.24 1.23", "B -0.98 1.56 0.30", "B -0.97 -0.31 -1.56"]}, {"method": "HSE06", "charge": 0, "stable_for_fermi_levels_eV": [3.92, 3.96], "net_spin_μB": 1, "structure": "One H lies between the sites, with 1 N at 1.06 Å and 1 B at 1.30 Å. Of the host's other atoms, these have drawn apart: B–N from 1.56 to 2.35 Å. Its largest moments, in μB, are 0.38 on B, 0.18 on N and 0.17 on H.", "energy_eV": {"HSE06": -10.653}, "of_which_Kumagai_Oba_correction_eV": 0, "nearest_atoms": ["H 0.00 0.00 0.00", "N 0.61 0.61 0.61", "B -0.75 -0.75 -0.75", "B 1.38 1.38 -0.44", "B 1.38 -0.44 1.38", "B -0.44 1.38 1.38", "N -1.44 0.41 -1.44", "N -1.44 -1.44 0.41", "N 0.41 -1.44 -1.44"], "next_state_found": {"method": "HSE06", "higher_by_eV": {"HSE06": 0.19}, "net_spin_μB": 1, "structure": "One H lies between the sites, with 4 B at 1.57 to 1.58 Å and 6 N at 1.84 Å. Its largest moments, in μB, are 0.48 on H."}}, {"method": "HSE06", "charge": -1, "stable_for_fermi_levels_eV": [3.96, 5.79], "net_spin_μB": 0, "structure": "One H lies between the sites, with 1 B at 1.17 Å.", "energy_eV": {"HSE06": -6.689}, "of_which_Kumagai_Oba_correction_eV": 0.224, "nearest_atoms": ["H 0.00 0.00 0.00", "B 0.68 -0.68 -0.68", "B 0.90 0.91 0.91", "B -0.91 -0.90 0.91", "B -0.91 0.91 -0.90", "N -0.01 1.86 0.01", "N -0.01 0.01 1.87", "N -1.87 0.01 0.01", "N 1.87 0.04 0.04", "N -0.04 0.04 -1.87", "N -0.04 -1.87 0.04"], "next_state_found": {"method": "HSE06", "higher_by_eV": {"HSE06": 1.25}, "net_spin_μB": 0, "structure": "One H lies between the sites, with 1 B at 1.08 Å. Of the host's other atoms, these have drawn apart: B–N from 1.56 to 2.46 Å."}}], "search": {"charges_tried": [-3, -2, -1, 0, 1, 2, 3], "r2SCAN_relaxations_in_the_small_cell": 308, "r2SCAN_relaxations_in_the_main_cell": 25, "HSE06_relaxations": 6}, "host_crystal": {"lattice": "relaxed in r²SCAN", "primitive_cell_Å": ["1.8048 -1.8048 0.0000", "-1.8048 0.0000 -1.8048", "1.8048 1.8048 0.0000"], "atoms_Å": ["B 0.0000 0.0000 0.0000", "N 0.9024 -0.9024 -0.9024"], "static_permittivity_in_r2SCAN_xx_yy_zz": [6.9, 6.9, 6.9], "supercells": {"small": {"atoms": 96, "nearest_image_Å": 8.8}, "main": {"atoms": 216, "nearest_image_Å": 10.8, "matrix": [[-3, 0, 3], [-3, 0, -3], [-3, -6, -3]], "k_point": [0.23, -0.23, -0.25]}, "large": {"atoms": 512, "nearest_image_Å": 14.4}}}, "run_times": ["search of many r²SCAN relaxations, four at a time, in the small cell, 7 runs (97 atoms): 159 to 696 s each on 16 vCPUs (AMD EPYC).", "r²SCAN relaxation, in the main cell, 26 runs: 24 to 133 s each on 8 vCPUs (AMD EPYC).", "HSE06 band edges, in the primitive cell (2 atoms): 5 s on 32 vCPUs (AMD EPYC).", "r²SCAN band edges, in the primitive cell, 2 runs (2 atoms): 6 to 28 s each on 32 vCPUs (AMD EPYC).", "HSE06 relaxation, in the main cell, 7 runs: 4 to 10 s each on one H100.", "r²SCAN relaxation, in the large cell, 4 runs: 4 to 7 s each on one H100.", "PBE0 relaxation, in the main cell, 4 runs: 4 to 6 s each on one H100.", "PBE0 band edges, in the primitive cell (2 atoms): 5 s on 32 vCPUs (AMD EPYC)."]}